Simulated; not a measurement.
{"formula": "Pd5PtSn4", "space_group": "Immm", "property": "optical response and colour of a metal", "method": {"name": "r²SCAN", "program": "dft", "known_error": "In our tests on 21 metals, its reflectance near 633 nm missed the measured one by 4 percentage points in the median, but by 19 to 28 in copper, TiN and AuAl₂, and in an earlier test by 38 in VN."}, "notes": ["The spectrum is that of independent particles, without local fields or spin–orbit coupling. The free electrons' damping isn't calculated, but taken as 0.1 eV. The transitions between bands are smeared by 0.1 eV, and their lifetimes, which would smooth peaks and dips, are left out.", "A reflectance is a flat surface's at normal incidence, and the colour is that of its mirror reflection in daylight. They and ε are means over polarisations. The film is free-standing and has that mean ε, and the sunlight is AM1.5G. The sphere is far smaller than the wavelength, and a value for a range is a mean over photon energy.", "The lowest plasmon is taken as the first energy at which ε₁ rises through zero with an ε₂ under 2, or under 5 if that zero is sharp. The strongest peak of energy loss can lie far higher. Over 8 eV ε₁ often grazes zero, so the plasmon can be many eV wide, and another zero could have counted. Its energy hasn't been tested against measurement."], "structure": {"cell": {"a": 3.932, "b": 8.675, "c": 10.823}, "sites": [["Pd", "2a", 0, 0, 0], ["Pd", "8l", 0, 0.3001, 0.341], ["Pt", "2c", 0.5, 0.5, 0], ["Sn", "4g", 0, 0.298, 0], ["Sn", "4i", 0, 0, 0.2485]], "relaxed_in": "r²SCAN", "starting_structure": "a calculated one from the Alexandria database"}, "values": {"unscreened_plasma_energy_of_free_electrons_eV": 4.5, "least_unscreened_plasma_energy_over_polarisations_eV": 4.09, "polarisation_of_plasmon_and_onset": "along a", "lowest_plasmon_eV": 14.0, "interband_onset_eV": null, "reflectance_percent": {"450 nm": 52, "550 nm": 55, "633 nm": 52, "650 nm": 53}, "permittivity_at_633_nm": {"ε1": -0.35, "ε2": 18}, "interband_ε2": {"0.5 eV": 68, "0.75 eV": 43, "1 eV": 30, "1.25 eV": 24, "1.5 eV": 19, "2 eV": 18, "3 eV": 12, "5 eV": 7.4}, "plasmonic_quality_−ε1/ε2_at_633_nm": 0.02, "colour_CIELAB": {"L*": 78, "a*": -2, "b*": 2, "C*": 3}, "sunlight_absorbed_by_an_opaque_piece_percent": 40, "daylight_through_a_10_nm_film_percent": 25, "width_of_hyperbolic_range_eV": 0.0, "absorption_of_a_small_sphere_in_water_um2_per_um3": {"400 to 700 nm": 18, "700 to 1350 nm": 6.2}, "mean_interband_ε2_from_800_to_2500_nm": 34}, "ground_state": {"method": "r²SCAN", "program": "dft", "energy_above_hull_meV_per_atom": 93, "magnetic_order": "none"}, "notes_on_the_results": {"notes": ["The free electrons' plasma energy is 4.50 eV (4.9 along a, 4.5 along b and 4.1 along c). The plasmon is given for light polarised along a, where the crystal conducts best. That polarisation's ε₁ first rises through zero at 3.82 eV, but with an ε₂ of 7.9 that is too damped to count as a plasmon. The lowest zero that is sharp, or has little loss, is the plasmon at 14.00 eV.", "For light polarised along a, the ε₂ of the transitions between bands is already over 1 at 0.3 eV, the lowest energy that is looked at, so no onset is given. A clear window, in which it stays under 1 just above the plasmon, is looked for only where the plasmon lies under 5 eV.", "At 633 nm, by axis, ε is −3.4 + 16i along a, 2.7 + 16i along b and −0.32 + 22i along c. Depending on the polarisation, it reflects 55% along a, 47% along b and 55% along c, a contrast of 8 points.", "The absorption of a small sphere of it in water has no strong, clear peak between 0.5 and 5 eV, but rises to 59 μm² per μm³ by 5 eV. The sphere's plasmon needs ε₁ near −3.5 and a small ε₂.", "From 3.82 eV to 5.59 eV, ε₁ is negative for one polarisation and positive for another, and that is the widest of several such stretches. But to count as hyperbolic it has to be larger in size than ε₂ in both, and no such range is 0.05 eV wide. Within that stretch it comes nearest at 4.51 eV, where ε is −0.29 + 7.4i along a, −1.2 + 7.5i along b and 1.1 + 6.7i along c."]}, "run_times": {"this_property": ["r²SCAN single point with independent-particle optics (10 atoms, 375 k-points, 168 bands, k·p interpolation between the k-points): 5.1 min on 4 vCPUs (Intel Xeon)."]}}